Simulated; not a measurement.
{"fragment": "CH3CH2C", "formula": "C3H5", "face": "ε-TaN(10-11)", "about": "Part of a network of reactions for the thermal atomic layer deposition of TaN on itself. The slab was cut from the crystal at rev-vdW-DF2's lattice (a = 5.210, c = 2.913 Å), and is 9.2 Å thick, with its lowest 58% of atoms held and N outermost. In rev-vdW-DF2 it had the lowest surface energy of 12 endings with the film's own formula, of 4 low-index faces that aren't polar, each in its smallest cell. In rev-vdW-DF2's tests of this slab with Cl, CO and an adatom, a finer k-mesh than the energies' moved an energy of adsorption by up to 0.02 eV (0.7%), a wider cell (where the site was the same) by 0.006 eV (0.3%), and more held layers by 0.03 eV (1.1%), where the percentages are of those energies' mean size. Vibrations are taken on a rigid slab, so by the reduced mass the stretch of a bond to one of its N, other than H's, can be a quarter or more too low. The film is taken to be this form of the crystal, though it may grow in another, or be amorphous.", "method": "Plane-wave PAW DFT. rev-vdW-DF2 made the structures and vibrations, from starts that learned potentials proposed, and r²SCAN+rVV10, optB88-vdW and RPBE are single points on those structures. optB88-vdW is close kin to rev-vdW-DF2, so their agreement shows little, and RPBE has no dispersion, so it binds large fragments too weakly. A star marks what is adsorbed. Each fragment is alone in its cell on a clean face, where a film that grows is crowded and rough. Energies are electronic, with no zero-point energy unless they say so. The slab is Ta48N48, with its lowest 56 atoms held, in a cell of 1.12 nm² by 27.5 Å, with a dipole correction. Its k-mesh is 2×2 shifted for structures and 3×3 shifted for energies, which are extrapolated from a Gaussian smearing of 0.2 eV. Each energy had a search for lower electronic states. rev-vdW-DF2's also tested for a magnet, and the other methods have spin only where it found one. Free molecules and solids were relaxed in rev-vdW-DF2 too, in cells and meshes of their own, and each method has one cutoff for them and the slab. Atoms count as bonded within 1.22 times the sum of their covalent radii plus 0.1 Å, and hollows of different stacking aren't told apart. Wavenumbers are with the slab held still, so by the reduced mass the stretch of a bond to one of its atoms is too low, by up to about half where that atom is much the lighter.", "search": "The learned potential PET-MAD relaxed 112 starts, which were made by docking it at random sites. It then tried 64 changes to the lowest. Another learned potential relaxed 144 more starts. DFT relaxed 5 of the proposed structures.", "known_errors": ["Against 9 binding energies of H, O and small molecules on Ru, Rh and Ir, derived from measurements, the mean absolute error was 0.33 eV (29% of the mean size) in rev-vdW-DF2, 0.49 (43%) in r²SCAN+rVV10, 0.33 (29%) in optB88-vdW and 0.29 (25%) in RPBE. In rev-vdW-DF2, all of them were too strong. RPBE's error is mostly that of NH₃ and two alkanes, which it binds too weakly or not at all. In rev-vdW-DF2, 7 differences between them of over 0.2 eV (0.61 on average) were 25% off, and 100% had the right sign. So rev-vdW-DF2 missed our pass mark (0.2 eV and 25%, with differences under 50% off and 85% right in sign). Trends between faces are barely tested. No measured case had a halogen, a precursor or a large ligand, or was on Mo or a compound.", "A random 75 early fragments were searched again, about three times as hard and from another seed. In rev-vdW-DF2 that found a state over 0.1 eV lower (3% of a mean formation energy) in 6 of them, by at most 0.8 eV. The larger ones among them had had about 50 to 65 starts on PET-MAD, where later ones have 112."], "first_starts_that_became_something_else_on_PET-MAD": {"CH3CHCH*": 3}, "formation_energy_eV": {"reaction": "3 CH4(g) → CH3CH2C* + 3.5 H2(g)", "rev-vdW-DF2": 1.3, "r²SCAN+rVV10": 1.44, "optB88-vdW": 1.22, "RPBE": 2.29, "range": "1.07 eV, 68% of their mean size (0.22 eV without RPBE)", "signs": "agree"}, "in_rev-vdW-DF2": {"bonded": "C to 3 Ta", "bonds_to_the_slab_Å": {"C1–Ta(s)": [2.2, 2.28, 2.31]}, "own_bonds_Å": {"C1–C2": 1.52, "C2–H3": 1.11, "C2–H4": 1.1, "C2–C5": 1.53, "C5–H6": 1.1, "C5–H7": 1.12, "C5–H8": 1.1}, "bader_charge_e": -1.12, "bader_charges_e": {"C1": -1.14, "C2": 0.06, "H3": -0.0, "H4": 0.01, "C5": 0.03, "H6": 0.02, "H7": -0.1, "H8": 0.01}, "work_function_eV": {"clean": 4.28, "with_it": 3.98}, "d_band_centre_of_the_bonded_atoms_when_clean_eV": 0.94, "largest_move_of_a_slab_atom_Å": 0.17, "wavenumbers_cm-1": "87 101 147 234 310 341 400 542 727 896 993 1029 1056 1224 1270 1321 1386 1407 1433 2743 2891 2926 2960 3007", "poses_and_their_eV_above_it_on_the_structures_mesh": [["C to 3 Ta", 0.0], ["C to 3 Ta", 0.06]], "structure_Å": "C1 0.00 0.00 0.46; C2 0.22 -0.41 1.91; H3 -0.15 0.38 2.59; H4 1.30 -0.51 2.12; C5 -0.46 -1.72 2.30; H6 -0.31 -1.97 3.36; H7 -0.02 -2.59 1.75; H8 -1.55 -1.71 2.10; Ta(s) 1.50 -0.59 -1.20; Ta(s) -1.84 -0.53 -0.77; Ta(s) 0.19 1.97 -0.51"}, "run_times": ["a search for a fragment's poses with the learned potential PET-MAD (104 atoms): 893 s on 16 vCPUs (Intel Xeon).", "relaxations with a learned potential, and not DFT (104 atoms): 37 s on one shared H100.", "rev-vdW-DF2 relaxation of a slab, 6 runs (96 to 104 atoms): 72 to 647 s each on 16 vCPUs (AMD EPYC, Intel Xeon).", "rev-vdW-DF2 single point on a slab, with a search for lower electronic states, 3 runs (96 to 104 atoms): 88 to 2,198 s each on 16 vCPUs (AMD EPYC, Intel Xeon).", "r²SCAN+rVV10 single point on a slab, with a search for lower electronic states, 2 runs (96 to 104 atoms): 280 to 342 s each on 16 vCPUs (AMD EPYC, Intel Xeon).", "optB88-vdW single point on a slab, with a search for lower electronic states, 2 runs (96 to 104 atoms): 127 to 214 s each on 16 vCPUs (Intel Xeon).", "RPBE single point on a slab, with a search for lower electronic states, 2 runs (96 to 104 atoms): 103 to 119 s each on 16 vCPUs (Intel Xeon).", "rev-vdW-DF2 force constants of an adsorbate by finite differences in the DFT code, 2 runs (104 atoms): 807 to 1,067 s each on 16 vCPUs (AMD EPYC, Intel Xeon)."]}